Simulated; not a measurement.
{"step": "Hf(HN(CH3)2)(NH)* → Hf(NH)* + HN(CH3)2*", "face": "HfN(100)", "about": "Part of a network of reactions for the thermal atomic layer deposition of HfN on itself. The slab was cut from the crystal at rev-vdW-DF2's lattice (a = 4.529 Å), and is 6.9 Å thick, with its lowest 50% of atoms held and Hf and N outermost. In rev-vdW-DF2 it had the lowest surface energy of 6 endings with the film's own formula, of 6 low-index faces that aren't polar, each in its smallest cell. In rev-vdW-DF2's tests of this slab with Cl, CO and an adatom, a finer k-mesh than the energies' moved an energy of adsorption by up to 0.02 eV (1.1%), a wider cell (where the site was the same) by 0.01 eV (0.6%), and more held layers by 0.07 eV (3.0%), where the percentages are of those energies' mean size. Its low work function can bring the program's warning of density in the vacuum, but 7.5 Å more vacuum moved the energies of NH₃, NH₂ and Br by at most 0.001 eV (0.1% of their binding). Vibrations are taken on a rigid slab, so by the reduced mass the stretch of a bond to one of its N, other than H's, can be a quarter or more too low.", "method": "Plane-wave PAW DFT in our DFT code. rev-vdW-DF2 made the structures and vibrations, from starts that learned potentials proposed, and r²SCAN+rVV10, optB88-vdW and RPBE are single points on those structures. optB88-vdW is close kin to rev-vdW-DF2, so their agreement shows little, and RPBE has no dispersion, so it binds large fragments too weakly. A star marks what is adsorbed. Each fragment is alone in its cell on a clean face, where a film that grows is crowded and rough. Energies are electronic, with no zero-point energy unless they say so. The slab is Hf40N40, with its lowest 40 atoms held, in a cell of 1.03 nm² by 25 Å, with a dipole correction. Its k-mesh is 2×2 shifted for structures and 3×3 for energies, which are extrapolated from a Gaussian smearing of 0.2 eV. Each energy had a search for lower electronic states. rev-vdW-DF2's also tested for a magnet, and the other methods have spin only where it found one. Wavenumbers are with the slab held still, so by the reduced mass the stretch of a bond to one of its atoms is too low, by up to about half where that atom is much the lighter. Reactants and products are each at their lowest found, and apart, from runs that aren't among those timed here. Atoms count as bonded within 1.22 times the sum of their covalent radii plus 0.1 Å, and hollows of different stacking aren't told apart.", "search": "The learned potential PET-MAD began 18 scans and 40 guesses with the bonds half made, and refined the lowest, which it also tried at 24 other places. Another learned potential climbed from 32 copies of the lowest tops. DFT tried 3 of the lowest paths, and a lower one may exist. Moves between sites and conformers are taken to be faster than the step. One calculator jumped between all these structures, which is the likely cause of any warning on its trajectory's energy.", "known_errors": ["Against 15 barriers of small molecules on Ru, Rh, Ir and NiAl, derived from measurements (three are those of functionals that match molecular beams, one of them RPBE), the mean absolute error was 0.41 eV (46% of the mean size) in rev-vdW-DF2, 0.50 (55%) in r²SCAN+rVV10, 0.35 (39%) in optB88-vdW and 0.16 (18%) in RPBE. On average rev-vdW-DF2 put the 7 from the gas 0.56 eV (77%) too low, the 5 splittings on the surface 0.29 eV (31%) too low and the 3 recombinations 0.28 eV (22%) too high. In rev-vdW-DF2, 29 differences between them of over 0.2 eV (0.87 on average) were 58% off, and 86% had the right sign. So rev-vdW-DF2 missed our pass mark (0.2 eV and 25%, with differences under 50% off and 85% right in sign). RPBE met it. Trends between faces are barely tested. No measured case had a halogen, a precursor or a large ligand, or was on Mo or a silicide.", "In all 26 whole reactions that were checked against tabulated enthalpies (of metal halides, carbonyls and RuO₄), all four methods put the way from the gaseous precursor to the film too far uphill, by a mean 1.6 to 1.9 eV a molecule (47% to 57% of the mean size). Their spread doesn't show this error, and how it's shared among the steps is unknown.", "A random 162 steps were searched again on PET-MAD alone, about three times as hard and from another seed. In rev-vdW-DF2 its top was over 0.1 eV lower (about 14% of a typical barrier) in 24, and that much higher in 11. Only 10 of the lower ones were converged saddles that lead to the products, and those were at most 0.5 eV lower.", "As a test of the program alone, VASP made r²SCAN+rVV10 single points on the same structures for 1099 steps of smaller fragments without spin. Its barriers differed from our DFT code's by a mean 0.004 eV (0.6% of their mean size), and by at most 0.03."], "outcome": "The top is a saddle that was converged on DFT's forces, with a negative curvature along its mode. DFT relaxations from its two sides gave the structures before and after it. Those could stop at 0.05 eV/Å, so either may be a shelf and no true minimum.", "top_above_the_reactants_eV": {"rev-vdW-DF2": 0.82, "r²SCAN+rVV10": 0.89, "optB88-vdW": 0.82, "RPBE": 1.11, "range": "0.29 eV, 32% of their mean size (0.07 eV without RPBE)"}, "reaction_energy_eV": {"rev-vdW-DF2": 0.08, "r²SCAN+rVV10": 0.12, "optB88-vdW": 0.05, "RPBE": 0.44, "range": "0.39 eV, 226% of their mean size (0.07 eV without RPBE)", "signs": "agree"}, "rates": {"about": "By transition-state theory, at kT/h over the highest in free energy of the top and the two sides, with no tunnelling, diffusion or count of equivalent paths. Where two fragments meet, a constant is per site, and is to be multiplied by both coverages. The adsorbate's atoms vibrate harmonically on a rigid slab, with imaginary modes and those under 50 cm⁻¹ raised to that, which understates the entropy of what is loosely bound.", "°C": [200, 300, 400], "forward": {"rev-vdW-DF2_zero_point_change_to_the_top_eV": -0.03, "rev-vdW-DF2_prefactor_over_the_top_at_300_°C_per_s": "4.1e+12", "log10_rate_constant_per_s": {"rev-vdW-DF2": [4.1, 5.6, 6.7], "r²SCAN+rVV10": [3.5, 5.1, 6.2], "optB88-vdW": [4.2, 5.7, 6.7], "RPBE": [1.1, 3.1, 4.5], "range": [3.1, 2.6, 2.2], "range_without_RPBE": [0.7, 0.6, 0.5]}}, "backward": {"rev-vdW-DF2_zero_point_change_to_the_top_eV": -0.04, "rev-vdW-DF2_prefactor_over_the_top_at_300_°C_per_s": "1.3e+13", "log10_rate_constant_per_s": {"rev-vdW-DF2": [5.6, 6.9, 7.9], "r²SCAN+rVV10": [5.3, 6.7, 7.7], "optB88-vdW": [5.2, 6.6, 7.6], "RPBE": [6.3, 7.5, 8.4], "range": [1.1, 0.9, 0.8], "range_without_RPBE": [0.4, 0.3, 0.3]}}}, "in_rev-vdW-DF2": {"apart": {"Hf(HN(CH3)2)(NH)*": "Hf to 4 Hf and 1 N; N to 1 Hf", "Hf(NH)*": "Hf to 4 Hf and 1 N; N to 1 Hf", "HN(CH3)2*": "N to 1 Hf"}, "along_the_path": {"before": {"eV_against_the_top_on_the_structures_mesh": -0.83, "parting_Hf1–N6_Å": 2.34, "bonded": "Hf to 4 Hf and 1 N; N to 1 Hf"}, "top": {"eV_against_the_top_on_the_structures_mesh": 0.0, "parting_Hf1–N6_Å": 2.72, "bonded": "Hf to 4 Hf and 1 N; N to 1 Hf"}, "after": {"eV_against_the_top_on_the_structures_mesh": -0.32, "parting_Hf1–N6_Å": 3.57, "bonded": "Hf to 4 Hf and 1 N; N to 1 Hf (×2)"}}, "at_the_top": {"bonds_to_the_slab_Å": {"Hf1–N(s)": [2.1], "Hf1–Hf(s)": [3.04, 3.13, 3.18, 3.21], "N12–Hf(s)": [2.15]}, "own_bonds_Å": {"Hf1–N6": 2.72, "C2–N6": 1.48, "N6–C8": 1.48, "Hf1–N12": 1.96}, "bader_charge_e": -0.11, "bader_charges_e": {"Hf1": 1.11, "C2": 0.28, "N6": -1.06, "C8": 0.3, "N12": -1.46}, "work_function_eV": {"clean": 2.87, "with_it": 2.59}, "d_band_centre_of_the_bonded_atoms_when_clean_eV": 1.44, "largest_move_of_a_slab_atom_Å": 0.21, "wavenumbers_cm-1": "112i 46 55 69 80 90 118 145 153 167 207 250 272 359 387 491 641 853 993 1004 1045 1103 1174 1241 1378 1395 1407 1413 1430 1439 1446 2884 2906 2940 2982 2999 3012 3124 3397", "structure_Å": "Hf1 0.00 0.00 2.08; C2 -0.11 2.95 3.53; H3 -0.53 2.14 4.15; H4 -0.91 3.29 2.85; H5 0.19 3.78 4.19; N6 1.02 2.44 2.73; H7 1.31 3.20 2.09; C8 2.20 2.12 3.56; H9 2.56 3.00 4.11; H10 1.94 1.33 4.28; H11 3.00 1.73 2.91; N12 1.72 -0.93 2.18; H13 2.23 -1.47 2.89; Hf(s) 0.93 2.04 -0.10; Hf(s) 1.99 -1.07 0.05; Hf(s) -2.17 1.00 -0.07; Hf(s) -1.16 -2.09 -0.03; N(s) -0.08 -0.03 -0.02"}}, "run_times": ["a search for a fragment's poses with the learned potential PET-MAD (93 atoms): 538 s on 16 vCPUs (AMD EPYC).", "a search for a step's saddles with the learned potential PET-MAD (93 atoms): 1,197 s on 16 vCPUs (Intel Xeon).", "rev-vdW-DF2 search for a saddle and its ends in our DFT code, with the learned potential PET-MAD choosing the steps (93 atoms): 1,906 s on 16 vCPUs (AMD EPYC).", "rev-vdW-DF2 relaxation of a slab in our DFT code (80 atoms): 41 s on 16 vCPUs (AMD EPYC).", "rev-vdW-DF2 single point on a slab in our DFT code, with a search for lower electronic states, 3 runs (80 to 93 atoms): 50 to 1,513 s each on 16 vCPUs (AMD EPYC, Intel Xeon).", "r²SCAN+rVV10 single point on a slab in our DFT code, with a search for lower electronic states, 2 runs (80 to 93 atoms): 185 to 312 s each on 16 vCPUs (AMD EPYC).", "optB88-vdW single point on a slab in our DFT code, with a search for lower electronic states, 2 runs (80 to 93 atoms): 68 to 119 s each on 16 vCPUs (AMD EPYC).", "RPBE single point on a slab in our DFT code, with a search for lower electronic states, 2 runs (80 to 93 atoms): 60 to 86 s each on 16 vCPUs (AMD EPYC).", "searches for saddles and their ends with a learned potential, and not DFT (93 atoms): 45 s on one shared H100.", "rev-vdW-DF2 force constants of an adsorbate by finite differences in our DFT code, 3 runs (93 atoms): 543 to 862 s each on 16 vCPUs (AMD EPYC, Intel Xeon)."]}